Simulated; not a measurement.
{"material": "amorphous Ge₃₂Se₆₈", "family": "selector and phase-change alloys", "design": {"base": "Se", "second": "Ge", "second_percent": 32, "third": null, "third_percent": 0, "fourth": null, "fourth_percent": 0}, "nominal_atomic_percent": {"Ge": 32.0, "Se": 68.0}, "method": "One cell of this glass, which learned potentials quenched from the melt and DFT then relaxed. One cell's values scatter about the glass's. The melts were cooled under a load, which was chosen to bring six trial glasses near their measured densities. So fast a quench leaves more disorder than a real glass has, and the composition may really crystallise or unmix. VASP then calculated the cells in r²SCAN+rVV10 at one k-point, without spin. A cell counts as relaxed if no force is over 0.15 eV/Å. A learned potential proposes how the ions follow a strain or a field, and directions in which it slides are pinned. That can leave one cell's modulus a fifth too high. The moduli are Voigt's averages, an upper bound. Neighbours are counted within 0.4 Å of the sum of their covalent radii but not across four-membered rings, and their means are over the atoms. The mean bond length averages each kind of bond's median. The formation energy is from the elements' crystals and molecules, whose runs had their own cutoff and k-meshes, with no correction. The electrons' responses are plain r²SCAN's. The spectrum is of independent electrons on a finer mesh, with the empty bands raised by HSE06's shift. Tauc's line is fitted where α is 100,000 to 400,000 per cm. The index is at 1550 nm, from that spectrum alone. The index leaves out the defects' absorption, below the Tauc gap or under 0.25 eV in r²SCAN. A nearly gapless cell's index can be a fifth from the others'.", "check_against_measurements": {"summary": "Against measurements on chalcogenide films and glasses, this method's mean error, and its root-mean-square error in a change, were: density 3% low and 4% (32 cases, and 1 with no value); Young's modulus 14% low and 20% (32 cases); index 7% high and 11% (18 cases); dielectric constant κ 4% high and 24% (8 cases, and 2 with no value); Tauc gap 22% low and 29% (27 cases). Over amorphous materials of all sorts, they were 1% high and 2% for 50 bond lengths, and 1% high and 13% for 53 coordination numbers. Between like materials the Tauc gap did no better than predicting no change. There were too few cases to judge dielectric constant κ. No formation energy or thermal conductivity was compared.", "properties": {"density": {"bar": "met", "least_change_taken_as_resolved": "10%"}, "Young's modulus": {"bar": "missed, with an error in a change of 20%, against a bar of 13% and 44% for predicting no change", "least_change_taken_as_resolved": "22%"}, "refractive index": {"bar": "missed, with an error in a change of 11%, against a bar of 3.5% and 22% for predicting no change", "least_change_taken_as_resolved": "13%"}, "mean bond length": {"bar": "missed, with an error in a change of 2.7% among films, against a bar of 2% and 22% for predicting no change", "least_change_taken_as_resolved": "4%"}, "mean coordination number": {"bar": "missed, with an error in a change of 13% (15% among films), against a bar of 10% and 69% for predicting no change", "least_change_taken_as_resolved": "17%"}}, "failed": {"Tauc gap, between like materials": "an error in a change of 29%, against a bar of 9% and 24% for predicting no change"}}, "atoms_in_the_cell": {"Ge": 32, "Se": 68}, "density_g_per_cm3": 4.161, "youngs_modulus_gpa": 14.163, "mean_coordination": 2.64, "mean_bond_length_angstrom": 2.38, "formation_energy_ev_per_atom": -0.201, "static_dielectric_constant": 7.765, "refractive_index": 2.425, "tauc_gap_ev": 1.32, "bulk_modulus_gpa": 11.777, "shear_modulus_gpa": 5.449, "electronic_dielectric_constant": 5.783, "hse06_gap_between_levels_at_gamma_ev": 1.794, "failures": [], "structure_from_the_learned_potential": {"cubic_cell_side_angstrom": 14.539, "positions_angstrom": {"Ge": [[3.408, 9.909, 13.154], [0.43, 4.486, 14.106], [11.795, 9.18, 8.478], [5.77, 7.152, 8.415], [11.24, 11.557, 3.485], [10.457, 2.635, 5.769], [3.332, 0.934, 2.844], [3.142, 4.541, 8.211], [6.452, 1.292, 11.747], [7.351, 13.991, 8.7], [9.08, 13.947, 5.283], [3.962, 9.638, 6.282], [0.317, 11.624, 10.845], [11.058, 8.771, 2.376], [7.861, 12.553, 11.255], [7.709, 3.182, 14.425], [2.076, 12.688, 0.643], [13.273, 2.969, 12.135], [1.558, 7.688, 0.499], [9.483, 2.304, 3.025], [7.51, 8.192, 1.782], [13.363, 6.121, 2.315], [13.451, 14.18, 12.965], [14.4, 3.9, 8.871], [2.018, 12.755, 7.504], [4.775, 2.753, 0.026], [3.458, 1.426, 5.842], [13.576, 12.715, 1.306], [9.352, 6.639, 8.893], [13.656, 11.567, 8.602], [7.226, 9.721, 13.586], [5.594, 7.694, 4.761]], "Se": [[14.538, 14.135, 10.947], [8.981, 10.77, 12.362], [6.391, 11.986, 9.49], [5.452, 9.622, 11.999], [3.592, 0.003, 7.727], [11.12, 4.186, 7.391], [6.026, 9.994, 5.12], [11.928, 1.419, 13.331], [9.684, 3.644, 1.083], [6.51, 1.426, 0.947], [0.971, 2.571, 12.834], [2.905, 2.82, 1.463], [6.232, 1.44, 9.39], [14.318, 13.373, 7.116], [9.138, 7.903, 3.47], [9.338, 13.97, 10.014], [8.31, 2.712, 12.197], [6.67, 10.393, 1.265], [11.266, 11.469, 8.701], [4.067, 3.711, 6.197], [8.205, 7.608, 14.132], [8.831, 0.008, 2.968], [5.208, 1.191, 4.23], [11.038, 6.281, 10.516], [2.828, 12.226, 13.005], [0.437, 14.535, 0.488], [6.703, 6.347, 6.369], [12.647, 2.692, 9.887], [14.086, 3.716, 6.465], [0.131, 6.147, 9.541], [5.862, 6.702, 2.632], [0.765, 7.443, 2.696], [10.311, 7.916, 7.124], [6.96, 14.005, 6.345], [0.722, 11.146, 1.836], [0.139, 8.653, 13.372], [5.958, 4.807, 14.374], [9.563, 11.64, 5.138], [11.566, 8.543, 10.772], [1.704, 6.467, 7.818], [4.32, 9.071, 8.565], [12.443, 13.565, 3.174], [7.531, 7.731, 9.923], [8.354, 3.255, 4.883], [3.255, 7.654, 5.165], [3.948, 13.409, 1.863], [6.747, 13.773, 12.921], [10.631, 0.463, 6.721], [2.315, 11.209, 5.706], [1.906, 8.621, 11.822], [11.729, 2.487, 3.784], [12.196, 6.081, 4.374], [2.434, 5.696, 14.095], [12.519, 9.63, 4.037], [1.924, 2.834, 9.302], [3.473, 9.057, 0.818], [4.867, 5.315, 9.655], [8.902, 4.385, 8.327], [10.423, 10.807, 1.361], [11.915, 7.23, 0.772], [4.26, 2.012, 12.367], [12.38, 12.26, 13.835], [13.975, 9.369, 7.592], [14.099, 5.992, 5.789], [13.146, 5.257, 12.775], [14.006, 3.933, 1.671], [2.453, 11.743, 9.59], [1.572, 0.976, 4.437]]}}, "structure_relaxed_by_dft": {"cubic_cell_side_angstrom": 14.535, "positions_angstrom": {"Ge": [[3.428, 9.886, 13.147], [0.335, 4.409, 14.089], [11.852, 9.192, 8.328], [5.711, 7.163, 8.429], [11.185, 11.558, 3.514], [10.499, 2.727, 5.812], [3.324, 0.932, 2.829], [3.09, 4.562, 8.293], [6.505, 1.295, 11.755], [7.446, 14.036, 8.688], [9.106, 14.051, 5.27], [3.973, 9.678, 6.291], [0.336, 11.528, 10.724], [11.023, 8.74, 2.401], [7.943, 12.537, 11.223], [7.666, 3.226, 14.463], [2.099, 12.63, 0.704], [13.211, 2.801, 12.121], [1.548, 7.631, 0.45], [9.489, 2.422, 3.065], [7.474, 8.143, 1.791], [13.359, 6.111, 2.328], [13.486, 14.033, 12.983], [14.333, 3.871, 8.906], [2.075, 12.816, 7.464], [4.728, 2.71, 14.523], [3.453, 1.492, 5.846], [13.595, 12.62, 1.371], [9.313, 6.727, 8.857], [13.72, 11.61, 8.496], [7.242, 9.716, 13.587], [5.561, 7.659, 4.778]], "Se": [[0.005, 14.038, 10.952], [9.015, 10.719, 12.345], [6.507, 11.988, 9.41], [5.485, 9.71, 11.987], [3.639, 0.059, 7.723], [11.13, 4.245, 7.476], [6.079, 9.94, 5.158], [11.888, 1.213, 13.312], [9.614, 3.785, 1.133], [6.487, 1.422, 0.942], [0.913, 2.47, 12.859], [2.831, 2.763, 1.395], [6.318, 1.481, 9.4], [14.382, 13.434, 7.032], [9.106, 7.802, 3.462], [9.43, 13.987, 10.009], [8.317, 2.772, 12.239], [6.664, 10.36, 1.279], [11.318, 11.484, 8.557], [3.981, 3.784, 6.227], [8.191, 7.584, 14.133], [8.87, 0.113, 2.957], [5.193, 1.339, 4.193], [10.974, 6.374, 10.5], [2.771, 12.181, 13.035], [0.437, 14.456, 0.563], [6.64, 6.3, 6.397], [12.608, 2.552, 9.872], [14.098, 3.747, 6.484], [0.054, 6.1, 9.65], [5.83, 6.647, 2.652], [0.803, 7.382, 2.669], [10.262, 7.967, 7.057], [6.999, 14.176, 6.349], [0.764, 11.066, 1.904], [0.181, 8.658, 13.313], [5.865, 4.796, 14.361], [9.482, 11.725, 5.134], [11.688, 8.598, 10.642], [1.632, 6.482, 7.936], [4.247, 9.085, 8.582], [12.457, 13.524, 3.212], [7.484, 7.786, 9.899], [8.369, 3.336, 4.958], [3.219, 7.698, 5.194], [3.984, 13.386, 1.895], [6.867, 13.768, 12.917], [10.702, 0.519, 6.708], [2.44, 11.325, 5.634], [1.977, 8.549, 11.805], [11.743, 2.591, 3.8], [12.204, 6.147, 4.395], [2.332, 5.63, 13.955], [12.423, 9.614, 4.11], [1.878, 2.805, 9.308], [3.507, 8.964, 0.788], [4.84, 5.334, 9.716], [8.913, 4.431, 8.376], [10.372, 10.785, 1.394], [11.915, 7.236, 0.781], [4.281, 1.965, 12.313], [12.416, 12.124, 13.894], [14.033, 9.406, 7.426], [14.078, 6.051, 5.865], [12.993, 5.085, 12.77], [13.945, 3.9, 1.686], [2.497, 11.76, 9.534], [1.579, 0.949, 4.435]]}}, "run_times": ["melt and quench on a learned NEP in LAMMPS, and an anneal on PET-MAD-S 1.6, 6 runs (100 atoms): 703 to 922 s each on 4 vCPUs (Intel Xeon).", "r²SCAN+rVV10 relaxation in VASP, 6 runs (100 atoms): 355 to 1,779 s each on 16 vCPUs (AMD EPYC, Intel Xeon).", "r²SCAN response to a field in VASP, 4 runs (100 atoms): 1,090 to 2,233 s each on 16 vCPUs (AMD EPYC, Intel Xeon).", "r²SCAN+rVV10 force constants in VASP, 4 runs (100 atoms): 424 to 701 s each on 16 vCPUs (AMD EPYC, Intel Xeon).", "r²SCAN+rVV10 elastic constants in VASP, 6 runs (100 atoms): 598 to 1,187 s each on 16 vCPUs (AMD EPYC, Intel Xeon).", "HSE06 levels in VASP, 4 runs (100 atoms): 159 to 283 s each on 16 vCPUs (AMD EPYC, Intel Xeon).", "r²SCAN optical spectrum in VASP, 4 runs (100 atoms): 436 to 588 s each on 16 vCPUs (AMD EPYC, Intel Xeon)."]}